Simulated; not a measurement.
{"series": "Core levels after adsorption of Sn(NMe2)4 on amorphous SiO₂", "what_changes": "how the surface is ended", "about": "These values are gathered from the members' own records, and the series may have further members that aren't given here. A pair of members is compared in the methods that have both. The methods disagree on it if two put it in opposite orders, each by more than any stated margin, and it's otherwise too close to tell if one is within that margin. Signs are counted likewise. A percentage is null where the mean size is within the margin. Agreement between methods doesn't show that they're right.", "quantities": [{"quantity": "Sn 3d5/2 binding energy from the clean face's vacuum level, in eV", "methods_and_checks": ["Plane-wave PAW DFT in VASP 6.6.1, as the difference of total energies with and without a core hole, corrected on a surface for the hole's periodic images. Each functional takes the same structure, which r²SCAN+rVV10 in our DFT code relaxed, mostly from a learned potential's proposal. Each element's binding energies are tied to one measured line, so the functionals' agreement on their size shows little, and it's their changes between members that test them. The runs have a frozen core, and on our test molecules r²SCAN's 2p shifts of Al, Si, P and S were on average 6 to 7% larger than all-electron PySCF's, by up to 0.6 eV, and some metals' were off by as large a share or more. A small shift whose initial- and final-state parts nearly cancel can be off by a larger one. A member with unlike atoms of an element gives the sort that its note names. Unless the quantity names an element, that atom can be of another element from one member to the next, as the one that binds comes first. Outside metals each face has its own zero, its vacuum level, so a change of binding energy between faces includes that of their potentials, and spectra wouldn't show it as it stands. Members can differ in their site and coverage, and their own records have the known errors."], "members": [{"member": "amorphous SiO₂ with 4.1 Si–CH₃ per nm²", "note": "3d5/2 of Sn in Sn(NMe2)4 (which has no bond to the surface), bonded to 4 N; its sort is unchecked against measurements", "r²SCAN": 490.9, "HSE06": 490.99, "PBEsol": 490.71}, {"member": "amorphous SiO₂ with 4.1 OH per nm²", "note": "3d5/2 of Sn in Sn(NMe2)4 (which has no bond to the surface), bonded to 4 N; its sort is unchecked against measurements", "r²SCAN": 492.4, "HSE06": 492.51, "PBEsol": 492.2}, {"member": "dried amorphous SiO₂, with strained, exposed Si and 1.4 free OH per nm²", "note": "3d5/2 of Sn in Sn(NMe2)4, bonded to 4 N, and to O of the surface; its sort is unchecked against measurements", "r²SCAN": 492.85, "HSE06": 493.03, "PBEsol": 492.6}], "agreement": {"margin": 0.1, "all methods": {"on_each_member's_sign": {"agree": 3, "disagree": 0}, "on_each_pair's_order": {"agree": 3, "disagree": 0}}, "HSE06 against r²SCAN": {"on_each_member's_sign": {"agree": 3, "disagree": 0}, "on_each_pair's_order": {"agree": 3, "disagree": 0}, "mean_difference": 0.127, "mean_absolute_difference_as_percent_of_the_mean_size": 0.0, "mean_absolute_difference_in_changes_between_members_as_percent_of_their_mean_size": 4.6}, "PBEsol against r²SCAN": {"on_each_member's_sign": {"agree": 3, "disagree": 0}, "on_each_pair's_order": {"agree": 3, "disagree": 0}, "mean_difference": -0.213, "mean_absolute_difference_as_percent_of_the_mean_size": 0.0, "mean_absolute_difference_in_changes_between_members_as_percent_of_their_mean_size": 3.1}}}, {"quantity": "shift from free Sn(NMe2)4's Sn bonded to 4 N, in eV", "methods_and_checks": ["Plane-wave PAW DFT in VASP 6.6.1, as the difference of total energies with and without a core hole, corrected on a surface for the hole's periodic images. Each functional takes the same structure, which r²SCAN+rVV10 in our DFT code relaxed, mostly from a learned potential's proposal. Each element's binding energies are tied to one measured line, so the functionals' agreement on their size shows little, and it's their changes between members that test them. The runs have a frozen core, and on our test molecules r²SCAN's 2p shifts of Al, Si, P and S were on average 6 to 7% larger than all-electron PySCF's, by up to 0.6 eV, and some metals' were off by as large a share or more. A small shift whose initial- and final-state parts nearly cancel can be off by a larger one. A member with unlike atoms of an element gives the sort that its note names. Unless the quantity names an element, that atom can be of another element from one member to the next, as the one that binds comes first. Outside metals each face has its own zero, its vacuum level, so a change of binding energy between faces includes that of their potentials, and spectra wouldn't show it as it stands. Members can differ in their site and coverage, and their own records have the known errors."], "members": [{"member": "amorphous SiO₂ with 4.1 Si–CH₃ per nm²", "note": "3d5/2 of Sn in Sn(NMe2)4 (which has no bond to the surface), bonded to 4 N; counted from free Sn(NMe2)4's Sn bonded to 4 N; its sort is unchecked against measurements", "r²SCAN": -0.58, "HSE06": -0.59, "PBEsol": -0.62}, {"member": "amorphous SiO₂ with 4.1 OH per nm²", "note": "3d5/2 of Sn in Sn(NMe2)4 (which has no bond to the surface), bonded to 4 N; counted from free Sn(NMe2)4's Sn bonded to 4 N; its sort is unchecked against measurements", "r²SCAN": 0.92, "HSE06": 0.93, "PBEsol": 0.87}, {"member": "dried amorphous SiO₂, with strained, exposed Si and 1.4 free OH per nm²", "note": "3d5/2 of Sn in Sn(NMe2)4, bonded to 4 N, and to O of the surface; counted from free Sn(NMe2)4's Sn bonded to 4 N; its sort is unchecked against measurements", "r²SCAN": 1.37, "HSE06": 1.45, "PBEsol": 1.27}], "agreement": {"margin": 0.1, "all methods": {"on_each_member's_sign": {"agree": 3, "disagree": 0}, "on_each_pair's_order": {"agree": 3, "disagree": 0}}, "HSE06 against r²SCAN": {"on_each_member's_sign": {"agree": 3, "disagree": 0}, "on_each_pair's_order": {"agree": 3, "disagree": 0}, "mean_difference": 0.0267, "mean_absolute_difference_as_percent_of_the_mean_size": 3.5, "mean_absolute_difference_in_changes_between_members_as_percent_of_their_mean_size": 4.6}, "PBEsol against r²SCAN": {"on_each_member's_sign": {"agree": 3, "disagree": 0}, "on_each_pair's_order": {"agree": 3, "disagree": 0}, "mean_difference": -0.0633, "mean_absolute_difference_as_percent_of_the_mean_size": 6.6, "mean_absolute_difference_in_changes_between_members_as_percent_of_their_mean_size": 3.1}}}, {"quantity": "N 1s binding energy from the clean face's vacuum level, in eV", "methods_and_checks": ["Plane-wave PAW DFT in VASP 6.6.1, as the difference of total energies with and without a core hole, corrected on a surface for the hole's periodic images. Each functional takes the same structure, which r²SCAN+rVV10 in our DFT code relaxed, mostly from a learned potential's proposal. Each element's binding energies are tied to one measured line, so the functionals' agreement on their size shows little, and it's their changes between members that test them. The runs have a frozen core, and on our test molecules r²SCAN's 2p shifts of Al, Si, P and S were on average 6 to 7% larger than all-electron PySCF's, by up to 0.6 eV, and some metals' were off by as large a share or more. A small shift whose initial- and final-state parts nearly cancel can be off by a larger one. A member with unlike atoms of an element gives the sort that its note names. Unless the quantity names an element, that atom can be of another element from one member to the next, as the one that binds comes first. Outside metals each face has its own zero, its vacuum level, so a change of binding energy between faces includes that of their potentials, and spectra wouldn't show it as it stands. Members can differ in their site and coverage, and their own records have the known errors."], "members": [{"member": "amorphous SiO₂ with 4.1 Si–CH₃ per nm²", "note": "1s of N in Sn(NMe2)4 (which has no bond to the surface), bonded to 2 C and Sn; its sort is unchecked against measurements", "r²SCAN": 402.77, "HSE06": 402.83, "PBEsol": 402.91}, {"member": "amorphous SiO₂ with 4.1 OH per nm²", "note": "1s of N in Sn(NMe2)4 (which has no bond to the surface), bonded to 2 C and Sn; the mean of 3 at 404.08 and 1 at 404.73 in r²SCAN; its sort is unchecked against measurements", "r²SCAN": 404.24, "HSE06": 404.32, "PBEsol": 404.37}, {"member": "dried amorphous SiO₂, with strained, exposed Si and 1.4 free OH per nm²", "note": "1s of N in Sn(NMe2)4, bonded to 2 C and Sn, and to Si of the surface; its sort is unchecked against measurements", "r²SCAN": 405.05, "HSE06": 405.17, "PBEsol": 405.17}], "agreement": {"margin": 0.1, "all methods": {"on_each_member's_sign": {"agree": 3, "disagree": 0}, "on_each_pair's_order": {"agree": 3, "disagree": 0}}, "HSE06 against r²SCAN": {"on_each_member's_sign": {"agree": 3, "disagree": 0}, "on_each_pair's_order": {"agree": 3, "disagree": 0}, "mean_difference": 0.0867, "mean_absolute_difference_as_percent_of_the_mean_size": 0.0, "mean_absolute_difference_in_changes_between_members_as_percent_of_their_mean_size": 2.6}, "PBEsol against r²SCAN": {"on_each_member's_sign": {"agree": 3, "disagree": 0}, "on_each_pair's_order": {"agree": 3, "disagree": 0}, "mean_difference": 0.13, "mean_absolute_difference_as_percent_of_the_mean_size": 0.0, "mean_absolute_difference_in_changes_between_members_as_percent_of_their_mean_size": 0.9}}}, {"quantity": "shift from free Sn(NMe2)4's N bonded to 2 C and Sn, in eV", "methods_and_checks": ["Plane-wave PAW DFT in VASP 6.6.1, as the difference of total energies with and without a core hole, corrected on a surface for the hole's periodic images. Each functional takes the same structure, which r²SCAN+rVV10 in our DFT code relaxed, mostly from a learned potential's proposal. Each element's binding energies are tied to one measured line, so the functionals' agreement on their size shows little, and it's their changes between members that test them. The runs have a frozen core, and on our test molecules r²SCAN's 2p shifts of Al, Si, P and S were on average 6 to 7% larger than all-electron PySCF's, by up to 0.6 eV, and some metals' were off by as large a share or more. A small shift whose initial- and final-state parts nearly cancel can be off by a larger one. A member with unlike atoms of an element gives the sort that its note names. Unless the quantity names an element, that atom can be of another element from one member to the next, as the one that binds comes first. Outside metals each face has its own zero, its vacuum level, so a change of binding energy between faces includes that of their potentials, and spectra wouldn't show it as it stands. Members can differ in their site and coverage, and their own records have the known errors."], "members": [{"member": "amorphous SiO₂ with 4.1 Si–CH₃ per nm²", "note": "1s of N in Sn(NMe2)4 (which has no bond to the surface), bonded to 2 C and Sn; counted from free Sn(NMe2)4's N bonded to 2 C and Sn; its sort is unchecked against measurements", "r²SCAN": -0.6, "HSE06": -0.61, "PBEsol": -0.64}, {"member": "amorphous SiO₂ with 4.1 OH per nm²", "note": "1s of N in Sn(NMe2)4 (which has no bond to the surface), bonded to 2 C and Sn; the mean of 3 at 0.70 and 1 at 1.35 in r²SCAN; counted from free Sn(NMe2)4's N bonded to 2 C and Sn; its sort is unchecked against measurements", "r²SCAN": 0.87, "HSE06": 0.87, "PBEsol": 0.82}, {"member": "dried amorphous SiO₂, with strained, exposed Si and 1.4 free OH per nm²", "note": "1s of N in Sn(NMe2)4, bonded to 2 C and Sn, and to Si of the surface; counted from free Sn(NMe2)4's N bonded to 2 C and Sn; its sort is unchecked against measurements", "r²SCAN": 1.68, "HSE06": 1.73, "PBEsol": 1.63}], "agreement": {"margin": 0.1, "all methods": {"on_each_member's_sign": {"agree": 3, "disagree": 0}, "on_each_pair's_order": {"agree": 3, "disagree": 0}}, "HSE06 against r²SCAN": {"on_each_member's_sign": {"agree": 3, "disagree": 0}, "on_each_pair's_order": {"agree": 3, "disagree": 0}, "mean_difference": 0.0133, "mean_absolute_difference_as_percent_of_the_mean_size": 1.9, "mean_absolute_difference_in_changes_between_members_as_percent_of_their_mean_size": 2.6}, "PBEsol against r²SCAN": {"on_each_member's_sign": {"agree": 3, "disagree": 0}, "on_each_pair's_order": {"agree": 3, "disagree": 0}, "mean_difference": -0.0467, "mean_absolute_difference_as_percent_of_the_mean_size": 4.4, "mean_absolute_difference_in_changes_between_members_as_percent_of_their_mean_size": 0.4}}}, {"quantity": "C 1s binding energy from the clean face's vacuum level, in eV", "methods_and_checks": ["Plane-wave PAW DFT in VASP 6.6.1, as the difference of total energies with and without a core hole, corrected on a surface for the hole's periodic images. Each functional takes the same structure, which r²SCAN+rVV10 in our DFT code relaxed, mostly from a learned potential's proposal. Each element's binding energies are tied to one measured line, so the functionals' agreement on their size shows little, and it's their changes between members that test them. The runs have a frozen core, and on our test molecules r²SCAN's 2p shifts of Al, Si, P and S were on average 6 to 7% larger than all-electron PySCF's, by up to 0.6 eV, and some metals' were off by as large a share or more. A small shift whose initial- and final-state parts nearly cancel can be off by a larger one. A member with unlike atoms of an element gives the sort that its note names. Unless the quantity names an element, that atom can be of another element from one member to the next, as the one that binds comes first. Outside metals each face has its own zero, its vacuum level, so a change of binding energy between faces includes that of their potentials, and spectra wouldn't show it as it stands. Members can differ in their site and coverage, and their own records have the known errors."], "members": [{"member": "amorphous SiO₂ with 4.1 Si–CH₃ per nm²", "note": "1s of C in Sn(NMe2)4 (which has no bond to the surface), bonded to 3 H and N; its sort is unchecked against measurements", "r²SCAN": 290.39, "HSE06": 290.42, "PBEsol": 290.34}, {"member": "amorphous SiO₂ with 4.1 OH per nm²", "note": "1s of C in Sn(NMe2)4 (which has no bond to the surface), bonded to 3 H and N; its sort is unchecked against measurements", "r²SCAN": 291.55, "HSE06": 291.57, "PBEsol": 291.49}, {"member": "dried amorphous SiO₂, with strained, exposed Si and 1.4 free OH per nm²", "note": "1s of C in Sn(NMe2)4, bonded to 3 H and N; its sort is unchecked against measurements", "r²SCAN": 291.68, "HSE06": 291.74, "PBEsol": 291.63}], "agreement": {"margin": 0.1, "all methods": {"on_each_member's_sign": {"agree": 3, "disagree": 0}, "on_each_pair's_order": {"agree": 3, "disagree": 0}}, "HSE06 against r²SCAN": {"on_each_member's_sign": {"agree": 3, "disagree": 0}, "on_each_pair's_order": {"agree": 3, "disagree": 0}, "mean_difference": 0.0367, "mean_absolute_difference_as_percent_of_the_mean_size": 0.0, "mean_absolute_difference_in_changes_between_members_as_percent_of_their_mean_size": 3.1}, "PBEsol against r²SCAN": {"on_each_member's_sign": {"agree": 3, "disagree": 0}, "on_each_pair's_order": {"agree": 3, "disagree": 0}, "mean_difference": -0.0533, "mean_absolute_difference_as_percent_of_the_mean_size": 0.0, "mean_absolute_difference_in_changes_between_members_as_percent_of_their_mean_size": 0.8}}}, {"quantity": "shift from free Sn(NMe2)4's C bonded to 3 H and N, in eV", "methods_and_checks": ["Plane-wave PAW DFT in VASP 6.6.1, as the difference of total energies with and without a core hole, corrected on a surface for the hole's periodic images. Each functional takes the same structure, which r²SCAN+rVV10 in our DFT code relaxed, mostly from a learned potential's proposal. Each element's binding energies are tied to one measured line, so the functionals' agreement on their size shows little, and it's their changes between members that test them. The runs have a frozen core, and on our test molecules r²SCAN's 2p shifts of Al, Si, P and S were on average 6 to 7% larger than all-electron PySCF's, by up to 0.6 eV, and some metals' were off by as large a share or more. A small shift whose initial- and final-state parts nearly cancel can be off by a larger one. A member with unlike atoms of an element gives the sort that its note names. Unless the quantity names an element, that atom can be of another element from one member to the next, as the one that binds comes first. Outside metals each face has its own zero, its vacuum level, so a change of binding energy between faces includes that of their potentials, and spectra wouldn't show it as it stands. Members can differ in their site and coverage, and their own records have the known errors."], "members": [{"member": "amorphous SiO₂ with 4.1 Si–CH₃ per nm²", "note": "1s of C in Sn(NMe2)4 (which has no bond to the surface), bonded to 3 H and N; counted from free Sn(NMe2)4's C bonded to 3 H and N; its sort is unchecked against measurements", "r²SCAN": -0.57, "HSE06": -0.56, "PBEsol": -0.6}, {"member": "amorphous SiO₂ with 4.1 OH per nm²", "note": "1s of C in Sn(NMe2)4 (which has no bond to the surface), bonded to 3 H and N; counted from free Sn(NMe2)4's C bonded to 3 H and N; its sort is unchecked against measurements", "r²SCAN": 0.58, "HSE06": 0.59, "PBEsol": 0.55}, {"member": "dried amorphous SiO₂, with strained, exposed Si and 1.4 free OH per nm²", "note": "1s of C in Sn(NMe2)4, bonded to 3 H and N; counted from free Sn(NMe2)4's C bonded to 3 H and N; its sort is unchecked against measurements", "r²SCAN": 0.72, "HSE06": 0.76, "PBEsol": 0.68}], "agreement": {"margin": 0.1, "all methods": {"on_each_member's_sign": {"agree": 3, "disagree": 0}, "on_each_pair's_order": {"agree": 3, "disagree": 0}}, "HSE06 against r²SCAN": {"on_each_member's_sign": {"agree": 3, "disagree": 0}, "on_each_pair's_order": {"agree": 3, "disagree": 0}, "mean_difference": 0.02, "mean_absolute_difference_as_percent_of_the_mean_size": 3.2, "mean_absolute_difference_in_changes_between_members_as_percent_of_their_mean_size": 2.3}, "PBEsol against r²SCAN": {"on_each_member's_sign": {"agree": 3, "disagree": 0}, "on_each_pair's_order": {"agree": 3, "disagree": 0}, "mean_difference": -0.0333, "mean_absolute_difference_as_percent_of_the_mean_size": 5.3, "mean_absolute_difference_in_changes_between_members_as_percent_of_their_mean_size": 0.8}}}]}